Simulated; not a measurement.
{"formula": "CaSc2ZrO6", "space_group": "R3", "property": "dielectric response", "method": {"name": "r²SCAN perturbation theory, at 0 K", "program": "dft", "known_error": "In our tests against measurements, in r²SCAN, electronic permittivities under 5, in transition metals' compounds, were typically 10% off (4 crystals), and static ones under 20 were 4% off (85, mostly measured at room temperature)."}, "notes": ["The indices and the reflectance, at normal incidence, hold well below the gap and above the vibrations, and the polarisability is by Clausius and Mossotti's relation. A single permittivity is a mean over directions, and the single index and the reflectance follow from the mean electronic permittivity. The principal indices are listed lowest first, and the birefringence is their spread.", "Tensors have x along a and y in the plane of a and b, and a Born tensor is that of the atom at its site's listed position, with a row for each direction of the field. An element's sites are numbered in the structure's order.", "The listed frequencies are harmonic, at Γ and transverse, with each degenerate set given once. Stability away from Γ wasn't calculated.", "The static permittivity is for a cell that keeps its shape, so it leaves out any part from a piezoelectric strain.", "The remaining notes are on the crystal's structure and ground state.", "The gap in r²SCAN is typically 20 to 30% too narrow, by our tests."], "structure": {"cell": {"a": 5.476, "c": 14.448}, "sites": [["Ca", "3a", 0, 0, 0], ["Sc", "3a", 0, 0, 0.2203], ["Sc", "3a", 0, 0, 0.7224], ["Zr", "3a", 0, 0, 0.5124], ["O", "9b", 0.0236, 0.3503, 0.7896], ["O", "9b", 0.0767, 0.7132, 0.2839]], "relaxed_in": "r²SCAN", "starting_structure": "a calculated one from the Alexandria database"}, "values": {"static_permittivity": 17.5, "electronic_permittivity": 4.17, "ionic_permittivity": 13.4, "refractive_index": 2.04, "principal_refractive_indices": [1.997, 2.064, 2.064], "birefringence": 0.067, "reflectance_below_the_gap": 0.117, "electronic_polarisability_Å3_per_formula_unit": 15.3, "static_permittivity_tensor": [[17.4, 0, 0], [0, 17.4, 0], [0, 0, 17.7]], "electronic_permittivity_tensor": [[4.26, 0, 0], [0, 4.26, 0], [0, 0, 3.99]], "born_charges_e": [{"site": "Ca", "mean": 2.51, "tensor": [[2.58, 0.09, 0], [-0.09, 2.58, 0], [0, 0, 2.38]]}, {"site": "Sc1", "mean": 3.8, "tensor": [[4.2, -0.24, 0], [0.24, 4.2, 0], [0, 0, 3.0]]}, {"site": "Sc2", "mean": 4.02, "tensor": [[3.83, -0.08, 0], [0.08, 3.83, 0], [0, 0, 4.4]]}, {"site": "Zr", "mean": 4.92, "tensor": [[5.16, 0.23, 0], [-0.23, 5.16, 0], [0, 0, 4.44]]}, {"site": "O1", "mean": -2.55, "tensor": [[-2.98, 0.03, 0.64], [0.05, -2.43, -0.55], [0.8, -0.63, -2.25]]}, {"site": "O2", "mean": -2.53, "tensor": [[-2.97, 0.52, -0.08], [0.5, -2.14, 0.4], [-0.1, 0.42, -2.49]]}], "infrared_active_frequencies_cm-1": [176, 228, 232, 246, 283, 291, 307, 335, 339, 361, 404, 420, 436, 453, 482, 527, 623, 660], "permittivity_that_each_adds": [0.09, 0.24, 1.29, 0.31, 1.0, 2.26, 3.12, 1.64, 0.02, 0.03, 1.71, 0.77, 0.33, 0.11, 0.42, 0.03, 0.02, 0.0], "other_optical_frequencies_cm-1": [], "highest_polar_longitudinal_frequency_cm-1": 711}, "ground_state": {"method": "r²SCAN", "program": "dft", "energy_above_hull_meV_per_atom": 41, "magnetic_order": "none"}, "notes_on_the_results": {"notes": ["Of the 13.4 that the ions add to the mean permittivity, 3.12 comes from the vibration at 307 cm⁻¹ (kinetic energy 55% O and 37% Sc), 2.26 from that at 291 cm⁻¹ (55% Sc and 43% O) and 1.71 from that at 404 cm⁻¹ (91% O). The lowest vibration that adds 0.1 or more is at 228 cm⁻¹ (35% Zr, 35% Ca, 18% Sc and 12% O), and adds 0.24. The polar vibrations' mean frequency, weighted by what each adds and taken over inverse squares, is 308 cm⁻¹.", "The lowest optical vibration's kinetic energy is 48% Ca, 24% Zr and 23% Sc, and the highest one's 99% O."]}, "run_times": {"this_property": ["r²SCAN DFPT Γ-point phonons, permittivity and Born charges with their ground state (10 atoms, 98 k-points, further k-points of its own for the field's response): 40 s on 16 vCPUs (Intel Xeon)."]}}